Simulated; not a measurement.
{"formula": "Sc6RuGa2", "space_group": "P-62m", "property": "relaxed structure and formation energy", "method": {"name": "r²SCAN", "program": "dft", "known_error": "On alloys and other crystals with few anions or none in our tests, it missed measured formation enthalpies by 0.05 eV per atom and volumes by 1.5% on average. Its competing phases and elements may have used any of our builds. Put on one zero, their energies agreed within 0.13 meV per atom in nine of ten, but about one magnetic run in fifty ended in another state."}, "notes": ["A learned potential took the relaxation's first steps, and DFT finished it. No distortion of lower symmetry was looked for, except any that an order of spins or orbitals brings, so the crystal may be unstable against one.", "The hull is built from a list of measured and predicted phases of these elements, in the same method. Most of those were relaxed by a learned potential and then loosely by DFT, which in a few left the potential's cell as it was.", "In our tests the cohesive energies of 22 transition metals missed by 0.4 eV per atom on average, and a compound carries its elements' errors in proportion.", "The states at the Fermi level are averaged over about 0.1 eV.", "A label such as Sc1 counts that element's sites, in the structure's order.", "The formation energy is relative to hcp Sc (ferromagnetic in r²SCAN, unlike the real metal; the moments lower that metal by about 40 meV per Sc atom), hcp Ru and α-Ga.", "Our list of phases has no other structure of this formula, so none was compared."], "caution": "Some of these results are doubtful; see the notes after them.", "structure": {"cell": {"a": 7.621, "c": 3.712}, "sites": [["Sc", "3f", 0.4006, 0, 0], ["Sc", "3g", 0.7498, 0, 0.5], ["Ru", "1a", 0, 0, 0], ["Ga", "2d", "1/3", "2/3", 0.5]], "relaxed_in": "r²SCAN", "before_relaxation": {"source": "a calculated one from the Alexandria database", "space_group": "P-62m", "cell": {"a": 7.756, "c": 3.595}, "sites": [["Sc", "3f", 0.3943, 0, 0], ["Sc", "3g", 0.7464, 0, 0.5], ["Ru", "1a", 0, 0, 0], ["Ga", "2d", "1/3", "2/3", 0.5]]}}, "values": {"formation_energy_eV_per_atom": -0.496, "energy_above_hull_meV_per_atom": 35, "cohesive_energy_eV_per_atom": 4.51, "band_gap_eV": 0.0, "states_at_fermi_level_per_eV_per_atom": 0.69, "unenhanced_sommerfeld_coefficient_mJ_per_K2_per_mol_of_atoms": 1.63, "density_g_per_cm3": 4.54, "volume_Å3_per_atom": 20.74, "magnetic_order": "ferromagnetic", "kind_of_order_is_decided_in_this_method": false, "net_moment_μB_per_formula_unit": 0.48, "dimensions_of_bonding": 3, "is_polar": false, "nearest_neighbours_Å": {"Sc–Ru": 2.66, "Sc–Ga": 2.91}, "neighbours": {"Sc1": "4 Ga at 2.98 Å, 1 Ru at 3.05 Å and 6 Sc (2 at 3.24 and 4 at 3.25 Å)", "Sc2": "2 Ru at 2.66 Å, 2 Ga at 2.91 Å and 8 Sc (2 at 3.24, 4 at 3.25 and 2 at 3.30 Å)", "Ru": "9 Sc (6 at 2.66 and 3 at 3.05 Å)", "Ga": "9 Sc (3 at 2.91 and 6 at 2.98 Å)"}, "shortest_distances_of_other_pairs_Å": {"Ru–Ru": 3.71, "Ga–Ga": 3.71}, "lowest_mixture_of_other_formulas": [{"formula": "Sc2Ga", "space_group": "P6_3/mmc", "share_of_atoms": 0.667, "formation_energy_eV_per_atom": -0.543, "structure_is_by_analogy": true}, {"formula": "Sc2Ru", "space_group": "I4/mmm", "share_of_atoms": 0.333, "formation_energy_eV_per_atom": -0.506, "structure_is_from": "OQMD"}], "energy_above_that_mixture_meV_per_atom": 35}, "notes_on_the_results": {"notes": ["The magnetic order is undecided, since the lowest states are too close to rank with confidence. DFT often gives a metal weak moments that the real one lacks, so this one's may not be real."]}, "run_times": {"relaxation_and_ground_state": ["The learned potential PET-MAD, first guess at the structure, which DFT may not use (9 atoms): 18 s on 4 vCPUs (AMD EPYC).", "r²SCAN single point, 10 runs: from 12 s (9 atoms, 250 k-points, light settings) to 1.8 min (9 atoms, 637 k-points, spin-polarised) on 4 vCPUs (AMD EPYC), summing to 7.7 min.", "r²SCAN single point, 3 runs (18 atoms, spin-polarised, light settings): from 59 s to 1.8 min (both of those: 180 k-points) on 16 vCPUs (AMD EPYC), summing to 4.1 min.", "r²SCAN relaxation, 3 runs (9 atoms): from 28 s (637 k-points, 9 steps) to 40 s (275 k-points, spin-polarised, 7 steps) on 16 vCPUs (AMD EPYC), summing to 98 s.", "r²SCAN relaxation (9 atoms, 250 k-points, 4 steps): 18 s on 4 vCPUs (AMD EPYC).", "r²SCAN single point with band energies (9 atoms, 637 k-points, bands at 132 k-points, spin-polarised): 32 s on 16 vCPUs (AMD EPYC).", "Together these used 2.2 vCPU-hours."]}}